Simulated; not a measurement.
{"formula": "Y3Co4Ge13", "space_group": "Pm-3n", "property": "electric field gradients and quadrupole couplings", "method": {"name": "r²SCAN", "program": "dft", "known_error": "In our tests on 74 crystals, 83 quadrupole couplings of various elements lay typically 10% from the measured ones, and within 25% four times in five, though small ones can be far off."}, "notes": ["The gradients are for atoms at rest. Vzz is the tensor's principal value of largest size. A coupling is the size of eQVzz/h, for the isotope's tabulated quadrupole moment Q (Stone, IAEA, INDC(NDS)-0833, 2021). A site's number counts its element's sites in the structure's order.", "The remaining notes are on the crystal's structure and ground state.", "r²SCAN puts the magnetic metals Cr, Fe and Co too low in energy beside many of their compounds, so one that has been made can seem unstable, most of all where that element is among its competing phases."], "structure": {"cell": {"a": 8.728}, "sites": [["Y", "6c", 0.25, 0, 0.5], ["Co", "8e", 0.25, 0.25, 0.25], ["Ge", "2a", 0, 0, 0], ["Ge", "24k", 0, 0.1532, 0.3025]], "relaxed_in": "r²SCAN", "starting_structure": "a calculated one from the Materials Project"}, "values": {"sites": {"Y": {"Vzz_1e21_V_per_m2": 6.1, "asymmetry": 0.0}, "Co": {"Vzz_1e21_V_per_m2": 1.9, "asymmetry": 0.0, "Vzz_axis": "along ⟨111⟩", "isotope": "59Co", "quadrupole_coupling_size_MHz": 19.3, "highest_NQR_line_MHz": 4.13}, "Ge1": {"Vzz_1e21_V_per_m2": 0.0}, "Ge2": {"Vzz_1e21_V_per_m2": 14.5, "asymmetry": 0.61, "isotope": "73Ge", "quadrupole_coupling_size_MHz": 68.9, "highest_NQR_line_MHz": 11.1}}}, "ground_state": {"method": "r²SCAN", "program": "dft", "energy_above_hull_meV_per_atom": 74, "magnetic_order": "none"}, "notes_on_the_results": {"notes": ["Among the atoms of Co, Vzz lies along 4 different directions.", "By Löwdin's projections, Co's d orbitals hold 8.01 electrons, and dxy + dx²−y² − (dxz + dyz)/2 − dz² is +0.08, with z along the axis of Vzz. These counts move charge from anions to cations, so they compare only between sites with like neighbours, and to about 0.03 electron. A positive imbalance makes Vzz more positive, but uneven p orbitals, which aren't counted, often outweigh it.", "At Y and Ge2, a coarser mesh of k-points may change the gradient by up to a quarter, or by 0.04 × 10²¹ V/m² where it is small."]}, "run_times": {"this_property": ["r²SCAN single point with electric field gradients, 2 runs (40 atoms): 23 s (5×5×5 k-mesh) and 35 s (256 k-points) on 16 vCPUs (AMD EPYC).", "r²SCAN single point (40 atoms, 128 k-points): 48 s on 16 vCPUs (AMD EPYC).", "Together these used 28 vCPU-minutes."]}}